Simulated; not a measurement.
{"material": "K₀.₅Na₀.₅NbO₃/K₀.₅Ag₀.₅NbO₃ on K₀.₅Ag₀.₅NbO₃(001)", "family": "junctions of perovskite oxides", "design": {"substrate": "K0.5Ag0.5NbO3", "face": "001", "first": "K0.5Na0.5NbO3", "second": "K0.5Ag0.5NbO3"}, "junction": "K₀.₅Na₀.₅NbO₃/K₀.₅Ag₀.₅NbO₃ on K₀.₅Ag₀.₅NbO₃(001)", "structure": "perovskite", "substrate": "K₀.₅Ag₀.₅NbO₃", "face": "(001)", "method": {"program": "dft", "version": "0.2.0 for most permittivities and relaxations of superlattices", "settings": "PAW at 520 eV. Each layer is relaxed in r²SCAN as a strained bulk crystal. Its band edges are those of a dielectric-dependent hybrid, which is PBE0 with its share of exact exchange set once to the inverse of the layer's electronic permittivity in r²SCAN. r²SCAN adds the shifts from a finer k-mesh and from spin–orbit coupling. The potentials at the atoms of an r²SCAN superlattice line up the two layers, whose middles are held while the interfaces relax, and the barriers are the mean of its two interfaces'."}, "check_against_measurements": {"summary": "The barrier for holes was compared with five measured junctions (Schafranek et al., 2011; Treske et al., 2015; Baniecki et al., 2017; Kim et al., 2019; Hoffmann et al., 2026), which are too few for a verdict. Two of the five are photoemission values that their authors think 0.3 and 0.4 eV too small, and two more junctions were left out since laboratories disagree. Its mean error was 0.58 eV in a value, more than the measured values' mean size of 0.34 eV, and 0.43 eV in a change between two junctions, which beats predicting no change (0.73 eV) only through one of the five. Two barriers calculated as 1.1 eV were measured as 0.16 and 0.30 eV, and one calculated as −0.54 eV as 0.15 eV. HSE06, which hadn't been chosen beforehand, did better on the same five, with 0.37 eV in a value and 0.16 eV in a change. The barrier for electrons did worse than predicting no change, with a mean error of 1.2 eV on six junctions, whose values were derived from valence offsets and gaps, or from tunnelling fits that their authors call underestimates (Kim et al., 2017 and 2019; Cho et al., 2021). Alloys and the gaps are unchecked.", "properties": {"barrier for holes": {"bar": "missed, with too few cases, an error in a change of 0.43 eV, against a bar of 0.35 and 0.73 for predicting no change, and an error in a value of 0.58 eV, against a bar of 0.17", "least_change_taken_as_resolved": "0.75 eV"}}, "failed": {"barrier for electrons": "an error in a change of 0.83 eV, against a bar of 0.13 and 0.27 for predicting no change"}}, "warnings": "An alloy is one small ordered cell, the interfaces are undoped, and the atoms don't vibrate. Whether a layer could be grown, or would relax its strain, separate or take another structure, is untested. Each bulk layer keeps a centre of inversion, so a ferroelectric is calculated unpolarised. The superlattice's free planes can polarise. In five junctions with a titanate, barring their moves in the plane changed the r²SCAN line-up by up to 0.05 eV. Relaxed in the DFT code's r²SCAN, eleven alloys' lattice constants lay from 0.1% below to 0.8% above the interpolated ones, so an alloy's strains can be out by that much. Two B cations in equal amounts are in rock-salt order, whose gap may be far from a random alloy's. The layers share an AO plane at one interface and a BO₂ plane at the other, and the barriers are the mean of the two. Those planes leave no charge even where the cations' valences differ, so any electron gas is left out.", "definitions": "The barrier for electrons is the second layer's conduction edge less the first's, and that for holes is the first's valence edge less the second's. Of the four methods, the last is the result, and the only one that the check against measurements speaks of. The substrate only sets the lattice in the plane. Strain is positive under tension, against a lattice that in an alloy is interpolated linearly between calculated ones.", "barriers_from_the_first_layer_into_the_second_eV": {"r²SCAN": {"electrons": -0.029, "holes": -0.13}, "HSE06": {"electrons": -0.032, "holes": -0.119}, "dielectric-dependent hybrid": {"electrons": -0.073, "holes": -0.221}, "that hybrid with spin–orbit coupling": {"electrons": -0.046, "holes": -0.23}}, "calculated_alignment": "between straddling and staggered, as one barrier is under 0.1 eV", "layers": [{"material": "K₀.₅Na₀.₅NbO₃", "is_an_ordered_model_of_an_alloy": true, "strains_along_the_cell_vectors_in_the_plane_percent": [0.56, 0.56], "principal_strains_in_the_plane_percent": [0.56, 0.56], "strain_along_the_growth_percent": 0.9, "mean_bonds_A": {"Nb–O": 1.983}, "mean_B_O_B_angles_degrees": {"in the plane": 179.0, "across the plane": 179.8}, "electronic_permittivity_r2scan": 5.57, "share_of_exact_exchange": 0.179, "orbitals_of_the_edges_r2scan": {"valence": {"O 2p": 1.0}, "conduction": {"Nb 4d": 1.0}}, "gap_eV": {"r²SCAN": 2.022, "HSE06": 2.907, "dielectric-dependent hybrid": 3.052, "that hybrid with spin–orbit coupling": 3.007}, "structure_before_relaxing_A": {"symbols": ["O", "O", "O", "O", "O", "O", "O", "O", "O", "O", "O", "O", "Nb", "Nb", "Nb", "Nb", "K", "Na", "K", "Na"], "cell": [[5.603, 0.0, 0.0], [0.0, 5.603, 0.0], [0.0, 0.0, 7.853812]], "positions": [[1.260675, 1.540825, -0.196345], [4.062175, 1.260675, 0.196345], [1.540825, 4.342325, -0.196345], [4.342325, 4.062175, 0.196345], [0.28015, 0.0, 1.963453], [2.52135, 2.8015, 1.963453], [1.260675, 1.540825, 4.123251], [4.062175, 1.260675, 3.730561], [1.540825, 4.342325, 4.123251], [4.342325, 4.062175, 3.730561], [-0.28015, 0.0, 5.890359], [3.08165, 2.8015, 5.890359], [0.0, 0.0, 0.0], [2.8015, 2.8015, 0.0], [0.0, 0.0, 3.926906], [2.8015, 2.8015, 3.926906], [2.8015, 0.0, 1.963453], [0.0, 2.8015, 1.963453], [2.8015, 0.0, 5.890359], [0.0, 2.8015, 5.890359]]}, "structure_after_relaxing_A": {"symbols": ["O", "O", "O", "O", "O", "O", "O", "O", "O", "O", "O", "O", "Nb", "Nb", "Nb", "Nb", "K", "Na", "K", "Na"], "cell": [[5.603, 0.0, 0.0], [0.0, 5.603, 0.0], [0.0, 0.0, 7.951014]], "positions": [[1.388947, 1.412553, 7.950528], [4.214886, 1.413387, -0.002904], [1.388114, 4.189613, 7.953918], [4.214053, 4.190447, 0.000486], [-0.001415, 0.002874, 1.987753], [2.803503, 2.799415, 1.987753], [1.388947, 1.412553, 3.975993], [4.214886, 1.413387, 3.978411], [1.388114, 4.189613, 3.972603], [4.214053, 4.190447, 3.975021], [5.604415, -0.002874, 5.96326], [2.799497, 2.803585, 5.96326], [-0.0, -0.0, 0.0], [2.8015, 2.8015, 0.0], [-0.0, -0.0, 3.975507], [2.8015, 2.8015, 3.975507], [2.801552, -0.000616, 1.987753], [-0.000268, 2.801319, 1.987753], [2.801448, 0.000616, 5.96326], [0.000268, 2.801681, 5.96326]]}}, {"material": "K₀.₅Ag₀.₅NbO₃", "is_an_ordered_model_of_an_alloy": true, "strains_along_the_cell_vectors_in_the_plane_percent": [0.0, 0.0], "principal_strains_in_the_plane_percent": [0.0, 0.0], "strain_along_the_growth_percent": 0.51, "mean_bonds_A": {"Nb–O": 1.986}, "mean_B_O_B_angles_degrees": {"in the plane": 175.0, "across the plane": 174.5}, "electronic_permittivity_r2scan": 6.21, "share_of_exact_exchange": 0.161, "orbitals_of_the_edges_r2scan": {"valence": {"O 2p": 0.817, "Ag 4d": 0.181}, "conduction": {"Nb 4d": 1.0}}, "gap_eV": {"r²SCAN": 1.863, "HSE06": 2.756, "dielectric-dependent hybrid": 2.758, "that hybrid with spin–orbit coupling": 2.731}, "structure_before_relaxing_A": {"symbols": ["O", "O", "O", "O", "O", "O", "O", "O", "O", "O", "O", "O", "Nb", "Nb", "Nb", "Nb", "K", "Ag", "K", "Ag"], "cell": [[5.603, 0.0, 0.0], [0.0, 5.603, 0.0], [0.0, 0.0, 7.924]], "positions": [[1.260675, 1.540825, -0.198096], [4.062175, 1.260675, 0.198096], [1.540825, 4.342325, -0.198096], [4.342325, 4.062175, 0.198096], [0.280156, 0.0, 1.981], [2.521344, 2.8015, 1.981], [1.260675, 1.540825, 4.160096], [4.062175, 1.260675, 3.763904], [1.540825, 4.342325, 4.160096], [4.342325, 4.062175, 3.763904], [-0.280156, 0.0, 5.943], [3.081656, 2.8015, 5.943], [0.0, 0.0, 0.0], [2.8015, 2.8015, 0.0], [0.0, 0.0, 3.962], [2.8015, 2.8015, 3.962], [2.8015, 0.0, 1.981], [0.0, 2.8015, 1.981], [2.8015, 0.0, 5.943], [0.0, 2.8015, 5.943]]}, "structure_after_relaxing_A": {"symbols": ["O", "O", "O", "O", "O", "O", "O", "O", "O", "O", "O", "O", "Nb", "Nb", "Nb", "Nb", "K", "Ag", "K", "Ag"], "cell": [[5.603, 0.0, 0.0], [0.0, 5.603, 0.0], [0.0, 0.0, 7.964309]], "positions": [[1.358058, 1.443508, 7.86889], [4.159883, 1.35847, 0.001757], [1.443117, 4.24453, 7.962552], [4.244942, 4.159492, 0.095419], [0.054377, 0.077967, 1.991077], [2.720238, 2.749438, 1.991077], [1.358058, 1.443508, 4.077573], [4.159883, 1.35847, 3.980398], [1.443117, 4.24453, 3.983911], [4.244942, 4.159492, 3.886736], [5.548623, -0.077967, 5.973231], [2.882762, 2.853562, 5.973231], [-0.0, -0.0, -0.0], [2.8015, 2.8015, -0.0], [-0.0, -0.0, 3.982154], [2.8015, 2.8015, 3.982154], [2.805236, -0.004388, 1.991077], [0.003071, 2.797601, 1.991077], [2.797764, 0.004388, 5.973231], [-0.003071, 2.805399, 5.973231]]}}], "superlattice": {"thicknesses_A": {"K₀.₅Ag₀.₅NbO₃": 21.9, "K₀.₅Na₀.₅NbO₃": 25.8}, "atoms_held": [1, 3, 6, 8, 11, 14, 17, 20, 23, 26, 29, 31, 34, 36, 39, 42, 45, 48, 51, 53, 56, 59, 63, 66, 70, 73, 76, 79, 82, 85, 89, 92, 95, 98, 102, 105, 108, 111, 115, 118], "structure_before_relaxing_A": {"symbols": ["O", "O", "O", "O", "O", "O", "O", "O", "O", "O", "O", "O", "O", "O", "O", "O", "O", "O", "O", "O", "O", "O", "O", "O", "O", "O", "O", "O", "O", "O", "O", "O", "O", "Nb", "Nb", "Nb", "Nb", "Nb", "Nb", "Nb", "Nb", "Nb", "Nb", "Nb", "K", "K", "K", "Ag", "Ag", "Ag", "K", "K", "Ag", "Ag", "Ag", "O", "O", "O", "O", "O", "O", "O", "O", "O", "O", "O", "O", "O", "O", "O", "O", "O", "O", "O", "O", "O", "O", "O", "O", "O", "O", "O", "O", "O", "O", "O", "O", "O", "O", "O", "O", "O", "O", "O", "Nb", "Nb", "Nb", "Nb", "Nb", "Nb", "Nb", "Nb", "Nb", "Nb", "Nb", "Nb", "Nb", "K", "K", "K", "Na", "Na", "Na", "K", "K", "K", "K", "Na", "Na", "Na"], "cell": [[5.603, 0.0, 0.0], [0.0, 5.603, 0.0], [0.0, 0.0, 47.742645]], "positions": [[1.358058, 1.443508, 47.647226], [1.358058, 1.443508, 7.86889], [1.358058, 1.443508, 15.833199], [4.159883, 1.35847, 7.966066], [4.159883, 1.35847, 15.930375], [1.443117, 4.24453, 47.740888], [1.443117, 4.24453, 7.962552], [1.443117, 4.24453, 15.926861], [4.244942, 4.159492, 8.059728], [4.244942, 4.159492, 16.024037], [0.054377, 0.077967, 1.991077], [0.054377, 0.077967, 9.955386], [0.054377, 0.077967, 17.919695], [2.720238, 2.749438, 1.991077], [2.720238, 2.749438, 9.955386], [2.720238, 2.749438, 17.919695], [1.358058, 1.443508, 4.077573], [1.358058, 1.443508, 12.041882], [1.358058, 1.443508, 20.006191], [4.159883, 1.35847, 3.980398], [4.159883, 1.35847, 11.944707], [4.159883, 1.35847, 19.909016], [1.443117, 4.24453, 3.983911], [1.443117, 4.24453, 11.94822], [1.443117, 4.24453, 19.912529], [4.244942, 4.159492, 3.886736], [4.244942, 4.159492, 11.851045], [4.244942, 4.159492, 19.815354], [5.548623, 5.525033, 5.973231], [5.548623, 5.525033, 13.93754], [2.882762, 2.853562, 5.973231], [2.882762, 2.853562, 13.93754], [2.882762, 2.853562, 21.901849], [-0.0, -0.0, 0.0], [-0.0, -0.0, 7.964309], [-0.0, -0.0, 15.928618], [2.8015, 2.8015, 7.964309], [2.8015, 2.8015, 15.928618], [-0.0, -0.0, 3.982154], [-0.0, -0.0, 11.946463], [-0.0, -0.0, 19.910772], [2.8015, 2.8015, 3.982154], [2.8015, 2.8015, 11.946463], [2.8015, 2.8015, 19.910772], [2.805236, 5.598612, 1.991077], [2.805236, 5.598612, 9.955386], [2.805236, 5.598612, 17.919695], [0.003071, 2.797601, 1.991077], [0.003071, 2.797601, 9.955386], [0.003071, 2.797601, 17.919695], [2.797764, 0.004388, 5.973231], [2.797764, 0.004388, 13.93754], [5.599929, 2.805399, 5.973231], [5.599929, 2.805399, 13.93754], [5.599929, 2.805399, 21.901849], [1.388947, 1.412553, 23.889117], [1.388947, 1.412553, 31.840131], [1.388947, 1.412553, 39.791145], [4.214886, 1.413387, 23.886699], [4.214886, 1.413387, 31.837713], [4.214886, 1.413387, 39.788727], [4.214886, 1.413387, 47.739741], [1.388114, 4.189613, 23.892507], [1.388114, 4.189613, 31.843521], [1.388114, 4.189613, 39.794535], [4.214053, 4.190447, 23.890089], [4.214053, 4.190447, 31.841103], [4.214053, 4.190447, 39.792117], [4.214053, 4.190447, 0.000486], [5.601585, 0.002874, 25.877356], [5.601585, 0.002874, 33.82837], [5.601585, 0.002874, 41.779384], [2.803503, 2.799415, 25.877356], [2.803503, 2.799415, 33.82837], [2.803503, 2.799415, 41.779384], [1.388947, 1.412553, 27.865596], [1.388947, 1.412553, 35.81661], [1.388947, 1.412553, 43.767624], [4.214886, 1.413387, 27.868014], [4.214886, 1.413387, 35.819028], [4.214886, 1.413387, 43.770042], [1.388114, 4.189613, 27.862206], [1.388114, 4.189613, 35.81322], [1.388114, 4.189613, 43.764234], [4.214053, 4.190447, 27.864624], [4.214053, 4.190447, 35.815638], [4.214053, 4.190447, 43.766652], [0.001415, 5.600126, 21.901849], [0.001415, 5.600126, 29.852863], [0.001415, 5.600126, 37.803877], [0.001415, 5.600126, 45.754891], [2.799497, 2.803585, 29.852863], [2.799497, 2.803585, 37.803877], [2.799497, 2.803585, 45.754891], [-0.0, 0.0, 23.889603], [-0.0, 0.0, 31.840617], [-0.0, 0.0, 39.791631], [2.8015, 2.8015, 23.889603], [2.8015, 2.8015, 31.840617], [2.8015, 2.8015, 39.791631], [2.8015, 2.8015, 0.0], [-0.0, 0.0, 27.86511], [-0.0, 0.0, 35.816124], [-0.0, 0.0, 43.767138], [2.8015, 2.8015, 27.86511], [2.8015, 2.8015, 35.816124], [2.8015, 2.8015, 43.767138], [2.801552, 5.602384, 25.877356], [2.801552, 5.602384, 33.82837], [2.801552, 5.602384, 41.779384], [5.602732, 2.801319, 25.877356], [5.602732, 2.801319, 33.82837], [5.602732, 2.801319, 41.779384], [2.801448, 0.000616, 21.901849], [2.801448, 0.000616, 29.852863], [2.801448, 0.000616, 37.803877], [2.801448, 0.000616, 45.754891], [0.000268, 2.801681, 29.852863], [0.000268, 2.801681, 37.803877], [0.000268, 2.801681, 45.754891]]}, "structure_after_relaxing_A": {"symbols": ["O", "O", "O", "O", "O", "O", "O", "O", "O", "O", "O", "O", "O", "O", "O", "O", "O", "O", "O", "O", "O", "O", "O", "O", "O", "O", "O", "O", "O", "O", "O", "O", "O", "Nb", "Nb", "Nb", "Nb", "Nb", "Nb", "Nb", "Nb", "Nb", "Nb", "Nb", "K", "K", "K", "Ag", "Ag", "Ag", "K", "K", "Ag", "Ag", "Ag", "O", "O", "O", "O", "O", "O", "O", "O", "O", "O", "O", "O", "O", "O", "O", "O", "O", "O", "O", "O", "O", "O", "O", "O", "O", "O", "O", "O", "O", "O", "O", "O", "O", "O", "O", "O", "O", "O", "O", "Nb", "Nb", "Nb", "Nb", "Nb", "Nb", "Nb", "Nb", "Nb", "Nb", "Nb", "Nb", "Nb", "K", "K", "K", "Na", "Na", "Na", "K", "K", "K", "K", "Na", "Na", "Na"], "cell": [[5.603, 0.0, 0.0], [0.0, 5.603, 0.0], [0.0, 0.0, 47.742645]], "positions": [[1.450245, 1.375648, 47.673484], [1.358058, 1.443508, 7.86889], [1.363791, 1.45336, 15.836563], [4.159883, 1.35847, 7.966066], [4.162153, 1.331279, 15.921469], [1.350955, 4.168723, 47.701134], [1.443117, 4.24453, 7.962552], [1.502629, 4.282787, 15.927935], [4.244942, 4.159492, 8.059728], [4.312448, 4.110551, 16.031643], [0.046603, 0.045304, 1.986295], [0.054377, 0.077967, 9.955386], [0.054522, 0.104385, 17.926102], [2.729865, 2.774698, 1.987519], [2.720238, 2.749438, 9.955386], [2.748994, 2.755316, 17.916983], [1.328907, 1.459036, 4.064821], [1.358058, 1.443508, 12.041882], [1.294379, 1.522892, 20.000573], [4.105473, 1.280728, 3.973182], [4.159883, 1.35847, 11.944707], [4.112822, 1.341026, 19.909183], [1.492788, 4.264191, 3.991701], [1.443117, 4.24453, 11.94822], [1.492108, 4.312067, 19.911842], [4.317069, 4.077244, 3.886934], [4.244942, 4.159492, 11.851045], [4.270543, 4.148223, 19.828816], [5.55023, 5.508297, 5.968896], [5.548623, 5.525033, 13.93754], [2.885879, 2.845999, 5.973795], [2.882762, 2.853562, 13.93754], [2.889808, 2.84411, 21.907362], [-0.005153, -0.123219, -0.001176], [0.0, 0.0, 7.964309], [-0.105962, -0.013948, 15.933868], [2.8015, 2.8015, 7.964309], [2.682339, 2.803775, 15.927489], [-0.013587, 0.120446, 3.984164], [0.0, 0.0, 11.946463], [0.00227, -0.12849, 19.907714], [2.810888, 2.916073, 3.975241], [2.8015, 2.8015, 11.946463], [2.779157, 2.685873, 19.917135], [2.797299, 5.601595, 1.98023], [2.805236, 5.598612, 9.955386], [2.787952, 5.573254, 17.916246], [0.02591, 2.795741, 1.988555], [0.003071, 2.797601, 9.955386], [-0.078502, 2.716816, 17.920157], [2.790999, 0.032122, 5.985372], [2.797764, 0.004388, 13.93754], [5.615733, 2.861119, 5.987804], [5.599929, 2.805399, 13.93754], [5.515939, 2.714147, 21.907285], [1.38096, 1.440503, 23.859294], [1.388947, 1.412553, 31.840131], [1.328782, 1.492409, 39.777209], [4.197243, 1.370237, 23.910744], [4.214886, 1.413387, 31.837713], [4.179068, 1.406869, 39.796023], [4.28675, 1.502083, 47.750592], [1.468493, 4.255214, 23.905856], [1.388114, 4.189613, 31.843521], [1.441441, 4.267901, 39.788429], [4.284843, 4.140017, 23.960781], [4.214053, 4.190447, 31.841103], [4.242473, 4.183496, 39.803032], [4.139715, 4.285769, 0.022936], [5.62921, 0.069869, 25.884541], [5.601585, 0.002874, 33.82837], [5.620424, 0.069119, 41.780794], [2.809565, 2.790687, 25.875395], [2.803503, 2.799415, 33.82837], [2.777607, 2.808373, 41.779037], [1.31386, 1.508173, 27.88745], [1.388947, 1.412553, 35.81661], [1.370299, 1.452683, 43.794035], [4.16235, 1.393842, 27.866234], [4.214886, 1.413387, 35.819028], [4.217621, 1.435674, 43.749995], [1.458202, 4.282854, 27.869592], [1.388114, 4.189613, 35.81322], [1.410314, 4.228455, 43.778665], [4.259282, 4.166711, 27.845802], [4.214053, 4.190447, 35.815638], [4.210843, 4.211893, 43.736626], [-0.033305, 5.576042, 21.898124], [-0.005463, 5.635892, 29.850875], [0.001415, 5.600126, 37.803877], [-0.033186, 5.649945, 45.751475], [2.81561, 2.814513, 29.854382], [2.799497, 2.803585, 37.803877], [2.84751, 2.823013, 45.751551], [-0.10809, -0.031238, 23.896358], [0.0, 0.0, 31.840617], [0.003977, -0.113186, 39.794922], [2.683199, 2.791703, 23.893036], [2.8015, 2.8015, 31.840617], [2.792156, 2.694612, 39.793649], [2.806543, 2.685859, -0.008486], [-0.006087, -0.11793, 27.863692], [0.0, 0.0, 35.816124], [-0.000272, -0.131908, 43.767329], [2.773534, 2.692396, 27.868106], [2.8015, 2.8015, 35.816124], [2.801694, 2.682263, 43.766054], [2.776914, 5.574333, 25.88328], [2.801552, 5.602384, 33.82837], [2.805091, 5.54622, 41.780124], [5.447712, 2.642383, 25.884976], [5.602732, 2.801319, 33.82837], [5.59385, 2.580694, 41.780577], [2.775407, -0.021374, 21.912167], [2.801169, -0.026608, 29.864172], [2.801448, 0.000616, 37.803877], [2.799112, -0.06052, 45.744087], [-0.037141, 2.673712, 29.868423], [0.000268, 2.801681, 37.803877], [0.000187, 2.570889, 45.756655]]}}, "run_times": ["r²SCAN relaxation of a strained layer in the DFT code, 4 runs (20 atoms): 39 to 60 s each on 16 vCPUs (AMD EPYC, Intel Xeon).", "r²SCAN bands and permittivity of a strained layer in the DFT code, 2 runs (20 atoms): 101 to 116 s each on 16 vCPUs (Intel Xeon).", "r²SCAN, HSE06, dielectric-dependent hybrid and spin–orbit levels of a strained layer in the DFT code, 2 runs (20 atoms): 166 to 316 s each on 16 vCPUs (AMD EPYC, Intel Xeon).", "r²SCAN relaxation of the superlattice (120 atoms): 576 s on 16 vCPUs (Intel Xeon)."]}